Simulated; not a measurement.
{"formula": "Tl2BaCaCl6", "space_group": "P2_1/c", "property": "orbital make-up of the electronic states", "method": {"name": "r²SCAN+rVV10, with Löwdin's projections of the states", "program": "our DFT code", "known_error": "In our tests on 61 crystals, our DFT code and VASP agreed within 0.05 eV on a centre and 1 point on a share nine times in ten, but another choice of orbitals often changes a share by 10 to 60% of itself, and typically moves a centre by 0.1 eV, or by 0.3 for an early metal's d and 0.7 for a metal's p."}, "notes": ["Our DFT code projects the states on free atoms' orbitals, made orthogonal by Löwdin's method, and our own script averages over energy, so counts and shares are approximate.", "A shell's centre is the mean energy of the middle 80% of its filled states, over all its element's atoms, and its marks are the means around their 10% and 90% points. Its count includes its share of the bonds, so a formally empty shell has one too.", "Energies are from the valence-band top, and states are counted down to −17 eV. A shell may have gaps between its marks, so its centre is a mean and needn't be a level. Weight in a distant band can pull a mark far out, and the centre too.", "The shares of the highest filled and the lowest empty state are means over any states that are degenerate with them. Those within 0.3 eV can differ, since a flatter band nearby can outweigh that state.", "The rest of the states lies in shells that aren't named, such as most elements' outer s, or in no orbital, as between the atoms. Most metals' empty p shells aren't projected on, so their neighbours' counts and shares take in part of that weight.", "The empty d shells of Ba and Ca are projected on for the shares, and not for the counts.", "The d shells of Ba and Ca are wide enough to take in part of the neighbours' states, so their weight in the filled states can be too high.", "These states are calculated without spin–orbit coupling, which would split Ba 5p and Tl 6p.", "The remaining notes are on the crystal's structure and ground state.", "Without spin–orbit coupling, the gap in r²SCAN+rVV10 of a halide of Tl or Pb is typically about 10% too narrow.", "With spin–orbit coupling a gap in r²SCAN+rVV10 is usually too narrow, so it needn't be nearer the real one than the gap without."], "values": {"filled_shells": {"Tl 6s": {"electrons_per_atom": 2.0, "centre_eV": -2.85, "lower_mark_eV": -4.1, "upper_mark_eV": -0.2}, "Tl 6p": {"electrons_per_atom": 0.8, "centre_eV": null, "lower_mark_eV": null, "upper_mark_eV": -1.3}, "Ba 5p": {"electrons_per_atom": 6.0, "centre_eV": -10.99, "lower_mark_eV": -11.6, "upper_mark_eV": -10.8}, "Cl 3p": {"electrons_per_atom": 5.7, "centre_eV": -1.6, "lower_mark_eV": -2.6, "upper_mark_eV": -0.8}}, "shares_within_0.3_eV_of_the_valence_band_top_percent": {"Cl 3p": 63, "Tl 6s": 33, "Tl 6p": 1, "Ca 3d": 1, "Ba 5d": 1, "the rest": 1}, "shares_within_0.3_eV_of_the_conduction_band_bottom_percent": {"Tl 6p": 65, "Ba 5d": 13, "Cl 3p": 5, "Ca 3d": 3, "the rest": 13}, "shares_of_the_highest_filled_state_percent": {"Cl 3p": 67, "Tl 6s": 31, "Tl 6p": 1, "the rest": 1}, "shares_of_the_lowest_empty_state_percent": {"Tl 6p": 66, "Ba 5d": 10, "Ca 3d": 5, "Cl 3p": 3, "the rest": 16}}, "structure": {"cell": {"a": 7.187, "b": 8.075, "c": 12.766, "beta": 122.84}, "sites": [["Tl", "4e", 0.2121, 0.0833, 0.745], ["Ba", "2a", 0, 0, 0], ["Ca", "2d", 0.5, 0, 0.5], ["Cl", "4e", 0.1314, 0.168, 0.4484], ["Cl", "4e", 0.2786, 0.7043, 0.4341], ["Cl", "4e", 0.3964, 0.0482, 0.2634]], "relaxed_in": "r²SCAN+rVV10", "starting_structure": "a calculated one from the Alexandria database"}, "ground_state": {"method": "r²SCAN+rVV10", "program": "our DFT code", "energy_above_hull_meV_per_atom": 58, "magnetic_order": "none"}, "notes_on_the_results": {"notes": ["Part of Tl 6p lies far down, among the s bands, which pull its lower mark down to −13.9 eV, and can pull its centre too, which comes out at −4.15 eV, so neither is given as a value.", "The highest energy at which Ba 5p holds most of the states is −10.94 eV, and the next band begins 1.50 eV above that."]}, "run_times": {"this_property": ["Our DFT code, r²SCAN+rVV10 single point with density of states, 2 runs (20 atoms, 36 k-points, 336-point k-mesh for the density of states): 81 to 87 s each on 16 vCPUs (Intel Xeon).", "Of these, the runs added for the analysis of the shells (methods run: r²SCAN+rVV10) used 22 vCPU-minutes.", "Of these, the runs added for the analysis of the band edges (methods run: r²SCAN+rVV10) used 23 vCPU-minutes.", "A calculation may also rest on runs that weren't added for it."]}}